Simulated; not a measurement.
{"formula": "TaFe2Al5", "space_group": "I4/mmm", "property": "orbital make-up of the electronic states", "method": {"name": "r²SCAN, with Löwdin's projections of the states", "program": "our DFT code", "known_error": "In our tests on 61 crystals, our DFT code and VASP agreed within 0.05 eV on a centre and 1 point on a share nine times in ten, but another choice of orbitals often changes a share by 10 to 60% of itself, and typically moves a centre by 0.1 eV, or by 0.3 for an early metal's d and 0.7 for a metal's p."}, "notes": ["Our DFT code projects the states on free atoms' orbitals, made orthogonal by Löwdin's method, and our own script averages over energy, so counts and shares are approximate.", "A shell's centre is the mean energy of the middle 80% of its filled states, over all its element's atoms, and its marks are the means around their 10% and 90% points. Its count includes its share of the bonds, so a formally empty shell has one too.", "Energies are from the Fermi level, and states are counted down to −12 eV, or −17 for Ta 5d and Al 3p. A shell may have gaps between its marks, so its centre is a mean and needn't be a level. Weight in a distant band can pull a mark far out, and the centre too.", "Densities of states are of both spins, and are converged to about 5%, except beside narrow peaks and in dips. Those at the Fermi level are averaged over about 0.1 eV, so beside a steep edge they take in its tail.", "The rest of the states lies in shells that aren't named, such as most elements' outer s, or in no orbital, as between the atoms. Most metals' empty p shells aren't projected on, so their neighbours' counts and shares take in part of that weight.", "These states are calculated without spin–orbit coupling, which would split Ta 5d.", "The remaining notes are on the crystal's structure and ground state.", "r²SCAN puts the magnetic metals Cr, Fe and Co too low in energy beside many of their compounds, so one that has been made can seem unstable, most of all where that element is among its competing phases.", "r²SCAN can give a metal moments that are too large, or that the real one lacks, and can choose the wrong order."], "caution": "The crystal's structure or ground state is in some doubt; see the notes after the results.", "structure": {"cell": {"a": 3.885, "c": 14.912}, "sites": [["Ta", "2a", 0, 0, 0], ["Fe", "4e", 0, 0, 0.247], ["Al", "2b", 0, 0, 0.5], ["Al", "8g", 0, 0.5, 0.1403]], "relaxed_in": "r²SCAN", "starting_structure": "a calculated one from the Alexandria database"}, "values": {"filled_shells": {"Ta 5d": {"electrons_per_atom": 4.5, "centre_eV": -2.61, "lower_mark_eV": -5.9, "upper_mark_eV": -0.6}, "Fe 3d": {"electrons_per_atom": 6.9, "centre_eV": -2.45, "lower_mark_eV": -4.4, "upper_mark_eV": -0.7}, "Al 3p": {"electrons_per_atom": 2.2, "centre_eV": -4.29, "lower_mark_eV": -8.4, "upper_mark_eV": -1.4}}, "states_at_the_fermi_level_per_eV_per_atom": 0.36, "mean_states_per_eV_per_atom_in_ranges_from_the_fermi_level": {"−1.5 to 0 eV": 0.56, "−0.3 to 0 eV": 0.41, "0 to 0.3 eV": 0.43, "0 to 1.5 eV": 0.55}, "shares_at_the_fermi_level_percent": {"Fe 3d": 55, "Ta 5d": 19, "Al 3p": 16, "the rest": 10}, "states_at_the_fermi_level_per_eV_per_atom_of_its_element": {"Ta 5d": 0.53, "Fe 3d": 0.79, "Al 3p": 0.093}}, "ground_state": {"method": "r²SCAN", "program": "our DFT code", "energy_above_hull_meV_per_atom": 60, "magnetic_order": "antiferromagnetic", "kind_of_order_is_decided_in_this_method": false}, "notes_on_the_results": {"notes": ["Within 1.5 eV of the Fermi level the density of states, per eV and atom and averaged over about 0.1 eV, is highest (0.78) at +1.20 eV. Within 1.5 eV of the Fermi level it is lowest (0.34) at −0.05 eV.", "The remaining notes are on the crystal's structure and ground state.", "The magnetic order is undecided, since the lowest states are too close to rank with confidence.", "In its magnetic order, a distortion strains the crystal by up to 1.2%, which is averaged out in the structure that is given."]}, "run_times": {"this_property": ["Our DFT code, r²SCAN single point with density of states (16 atoms, 7×7×7 k-mesh, 2,028-point k-mesh for the density of states, spin-polarised): 62 s on 16 vCPUs (AMD EPYC)."]}}